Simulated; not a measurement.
{"formula": "Cs3Rb2KH6", "space_group": "C2/m", "property": "refractive index and optical absorption", "method": {"name": "r²SCAN+rVV10 by independent particles, moved to HSE06's gap, without excitons, local fields, phonons or spin–orbit coupling", "program": "dft", "known_error": "In our tests on 54 crystals with direct gaps over 1.2 eV, it missed the refractive index measured below the gap by 3% on average, while Abbe numbers were about a quarter too high, and absorption near the edge was often only half the measured."}, "notes": ["The onsets share the error of HSE06's gap. In our tests on 150 semiconductors to which it gave 1 to 4 eV, HSE06 missed the measured gap by 0.3 eV on average, and was up to about 1 eV too narrow in ionic ones.", "Coordinates of k are in the reciprocal axes of the conventional cell.", "The remaining notes are on the crystal's structure and ground state.", "The gap in r²SCAN+rVV10 is typically 20 to 30% too narrow, by our tests."], "values": {"refractive_index_at_long_wavelengths": 1.67, "electronic_permittivity": 2.78, "refractive_index_at_589_nm": 1.72, "birefringence_at_long_wavelengths": 0.003, "birefringence_at_589_nm": 0.003, "abbe_number": 16, "onset_of_direct_absorption_at_1_per_μm_eV": 3.49, "onset_above_band_gap_eV": 0.05, "onset_of_direct_absorption_at_10_per_μm_eV": 3.99, "direct_absorption_at_589_nm_per_μm": 0, "efficiency_of_an_ideal_solar_cell_0.5_μm_thick_by_direct_absorption_percent": 1.3}, "structure": {"cell": {"a": 18.746, "b": 4.261, "c": 8.625, "beta": 104.19}, "sites": [["Cs", "2a", 0, 0, 0], ["Cs", "4i", 0.3329, 0, 0.6646], ["Rb", "4i", 0.3346, 0, 0.1691], ["K", "2c", 0, 0, 0.5], ["H", "4i", 0.1586, 0, 0.5894], ["H", "4i", 0.17, 0, 0.0749], ["H", "4i", 0.4975, 0, 0.2685]], "relaxed_in": "r²SCAN+rVV10", "starting_structure": "a calculated one from the Alexandria database"}, "ground_state": {"method": "r²SCAN+rVV10", "program": "dft", "energy_above_hull_meV_per_atom": 13, "magnetic_order": "none"}, "notes_on_the_results": {"notes": ["Every transition is moved up by 0.68 eV, which makes the least direct gap 3.48 eV, as in HSE06. The band gap in HSE06 is 3.43 eV, and without phonons nothing is absorbed between the two.", "The transition across r²SCAN+rVV10's least direct gap, at the zone-boundary point k = (0.5, 0.5, 0), is allowed: its Kane energy 2|p|²/m is 1.27 eV, as a mean over polarisations.", "The polarisations' onsets lie close together: their spread, from where one reaches 1 per μm to where all do, is 0.02 eV.", "Up to 10 eV, the mean ε₂, smoothed by 0.1 eV, has peaks of 2.9 at 6.6 eV and 3.4 at 7.7 eV."]}, "run_times": {"this_property": ["HSE06 single point with band energies (12 atoms, 36 k-points, bands at 4 k-points): 11 s on 16 vCPUs (Intel Xeon).", "r²SCAN+rVV10 single point with independent-particle optics (12 atoms, 60 k-points, 30-point k-mesh for the optics, 90 bands, k·p interpolation between the k-points): 47 s on 4 vCPUs (AMD EPYC).", "r²SCAN+rVV10 single point with independent-particle optics (12 atoms, 60 k-points, 1 k-point for the optics, 26 empty bands): 27 s on 4 vCPUs (AMD EPYC).", "Together these used 7.9 vCPU-minutes."]}}